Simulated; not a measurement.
{"formula": "C2H5AgN2O5", "space_group": "P2_1", "property": "spin–orbit splittings at the band edges", "method": {"name": "r²SCAN with spin–orbit coupling", "program": "dft", "known_error": "In our tests on 11 semiconductors with no atom heavier than tellurium, r²SCAN's split-off energies were typically 5% under the measured ones (in Carrier and Wei, arXiv:cond-mat/0403409), while its gaps are usually too narrow, and its spin splittings have had only one test against measurement (Sakano et al., arXiv:1205.3005)."}, "notes": ["The bands, and so the gap, were made self-consistent with spin–orbit coupling, with no atom moved.", "Coordinates of k are in the reciprocal axes of the conventional cell.", "The remaining notes are on the crystal's structure and ground state.", "r²SCAN+rVV10 puts Cu's and Ag's filled d levels too high, so such a compound's gap is typically 0.8 to 1.5 eV too narrow, and can close."], "structure": {"cell": {"a": 5.505, "b": 19.088, "c": 5.25, "beta": 99.97}, "sites": [["Ag", "2a", 0.1494, 0, 0.0994], ["Ag", "2a", 0.1959, 0.5343, 0.607], ["C", "2a", 0.3162, 0.09, 0.6126], ["C", "2a", 0.363, 0.4442, 0.1197], ["C", "2a", 0.4453, 0.9025, 0.7026], ["C", "2a", 0.4908, 0.6311, 0.2088], ["O", "2a", 0.0026, 0.8799, 0.3298], ["O", "2a", 0.0485, 0.6568, 0.8283], ["O", "2a", 0.109, 0.0815, 0.6768], ["O", "2a", 0.1557, 0.4529, 0.1838], ["O", "2a", 0.1627, 0.2285, 0.4452], ["O", "2a", 0.1768, 0.8066, 0.1023], ["O", "2a", 0.2235, 0.3114, 0.9428], ["O", "2a", 0.2384, 0.7296, 0.6143], ["O", "2a", 0.3852, 0.0642, 0.4148], ["O", "2a", 0.4327, 0.4706, 0.9233], ["N", "2a", -0.0138, 0.832, 0.1627], ["N", "2a", 0.0406, 0.7056, 0.6655], ["N", "2a", 0.4019, 0.1747, 0.9755], ["N", "2a", 0.4448, 0.3564, 0.473], ["H", "2a", 0.2649, 0.1496, 0.0525], ["H", "2a", 0.3094, 0.3809, 0.5549], ["H", "2a", 0.3187, 0.2191, 0.8891], ["H", "2a", 0.3209, 0.9392, 0.5852], ["H", "2a", 0.3579, 0.3144, 0.3743], ["H", "2a", 0.336, 0.8708, 0.8129], ["H", "2a", 0.3616, 0.5942, 0.0993], ["H", "2a", 0.3866, 0.6645, 0.3193], ["H", "2a", 0.4208, 0.8377, 0.3795], ["H", "2a", 0.4632, 0.6913, 0.8728]], "relaxed_in": "r²SCAN+rVV10", "starting_structure": "a measured one from the Crystallography Open Database"}, "values": {"r²SCAN_gap_without_the_coupling_eV": 2.88, "r²SCAN_gap_with_the_coupling_eV": 2.86, "valence_top_at": "zone-boundary point k = (0.5, 0.5, −0.5)", "conduction_bottom_at": "Γ", "valence_spin_splitting_meV": 0, "conduction_spin_splitting_meV": 0, "conduction_spin_splitting_coefficient_α_eV_Å": "under 0.05"}, "ground_state": {"method": "r²SCAN+rVV10", "program": "dft", "energy_above_hull_meV_per_atom": 376, "magnetic_order": "none"}, "notes_on_the_results": {"notes": ["Without the coupling, neither edge is a threefold level that lies clear of the other bands, so no split-off energy is given.", "Spins at the valence edge: the band's two branches lie within 1 meV of each other. At the zone-boundary point k = (0.5, 0.5, −0.5) the level is fourfold, or nearly, so no one linear coefficient describes it.", "Spins at the conduction edge: the band's two branches lie within 1 meV of each other. Near Γ they have no splitting that is linear in k, or one with a coefficient under 0.05 eV Å."]}, "run_times": {"this_property": ["r²SCAN single point, 2 runs (60 atoms): 15 s (20 k-points) and 38 s (70 k-points) on 16 vCPUs (AMD EPYC).", "r²SCAN single point with band energies, 3 runs (60 atoms, 20 k-points): from 27 s (bands at 28 k-points) to 34 s (bands at 57 k-points) on 16 vCPUs (AMD EPYC), summing to 94 s.", "r²SCAN+SOC single point with band energies (60 atoms, 20 k-points, with a search for the band edges over many further k-points): 3.3 min on 16 vCPUs (AMD EPYC).", "Together these used 92 vCPU-minutes."]}}